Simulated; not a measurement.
{"fragment": "HCO", "formula": "CHO", "covered_by": "C*, 4 in the cell, or 4.0 a nm²", "face": "Rh(111)", "about": "Part of a network of reactions for the thermal atomic layer deposition of Rh on itself. The slab was cut from the crystal at rev-vdW-DF2's lattice (a = 3.811 Å), and is 6.6 Å thick, with its lowest 50% of atoms held. In rev-vdW-DF2's tests of this slab with Cl, CO and an adatom, a finer k-mesh than the energies' moved an energy of adsorption by up to 0.01 eV (0.6%), a wider cell (where the site was the same) by 0.04 eV (2.1%), and more held layers by 0.06 eV (3.0%), where the percentages are of those energies' mean size. The clean slab has no moment in rev-vdW-DF2, but r²SCAN+rVV10 has a magnetic state that is 3 meV an atom lower, which isn't used.", "method": "Plane-wave PAW DFT in our DFT code. rev-vdW-DF2 made the structures and vibrations, from starts that learned potentials proposed, and r²SCAN+rVV10, optB88-vdW and RPBE are single points on those structures. optB88-vdW is close kin to rev-vdW-DF2, so their agreement shows little. RPBE has no dispersion, so it binds large fragments too weakly, to the slab and to each other. A star marks what is adsorbed. Energies are electronic, with no zero-point energy unless they say so. PET-MAD ran with D3 dispersion. The slab is Rh64, with its lowest 32 atoms held, in a cell of 1.01 nm² by 22.5 Å, with a dipole correction. Its k-mesh is 2×2 shifted for structures and 3×3 shifted for energies, which are extrapolated from a Gaussian smearing of 0.2 eV. Each energy had a search for lower electronic states. rev-vdW-DF2's also tested for a magnet, and the other methods have spin only where it found one. In a bond or a structure the slab's atoms are marked (s) and the layer's (l), and z is from the slab's highest atom under the layer alone. Atoms count as bonded within 1.22 times the sum of their covalent radii plus 0.1 Å, and hollows of different stacking aren't told apart. Wavenumbers are with the slab held still, so by the reduced mass the stretch of a bond to one of its atoms is too low, by up to about half where that atom is much the lighter. The layer is held still too, so the stretch of a heavy atom's bond to one of its light atoms can be several times too low. The layer's copies are spectators, and whatever the equation names is added to them. Every structure has that same count, which stay whole on the slab but are arranged anew, and its energy is taken against the layer alone, as its own search arranged it, which needn't be the lowest way. What is added can squeeze the spectators into the rest of a small cell, which can cost more than on a wide face at this coverage. Only a metal atom that is added, bare or in a complex, may bond to spectators, and not if one of its ligands is their like. Any other bond to one counts as another species, and so as another step. Whether such a layer would form, or last at a process's temperature, isn't tested here.", "the_layer_alone_in_rev-vdW-DF2": {"copies_by_their_bonds": {"C to 3 Rh": 4}}, "known_errors": ["Against 9 binding energies of H, O and small molecules on Ru, Rh and Ir, derived from measurements, the mean absolute error was 0.33 eV (29% of the mean size) in rev-vdW-DF2, 0.49 (43%) in r²SCAN+rVV10, 0.33 (29%) in optB88-vdW and 0.29 (25%) in RPBE. In rev-vdW-DF2, all of them were too strong. RPBE's error is mostly that of NH₃ and two alkanes, which it binds too weakly or not at all. In rev-vdW-DF2, 7 differences between them of over 0.2 eV (0.61 on average) were 25% off, and 100% had the right sign. So rev-vdW-DF2 missed our pass mark (0.2 eV and 25%, with differences under 50% off and 85% right in sign). Trends between faces are barely tested. No measured case had a halogen, a precursor or a large ligand, or was on Mo or a compound.", "That check is of clean faces. Among spectators only two values were checked, water's binding among O on Ru and CO's barrier to burning among O on Rh (with 0.44 of a layer, against the measured 0.5), and the mean absolute error was 0.18 eV (20% of the mean size) in rev-vdW-DF2, 0.33 (37%) in r²SCAN+rVV10, 0.18 (21%) in optB88-vdW and 0.27 (30%) in RPBE. These are too few for a pass.", "A lower arrangement may exist. A fragment that is no step's reactant has seldom had such a start.", "Of 161 random states and tops on covered faces, a search twice as long from another seed found one lower by over 0.1 eV for 29 (18%), by 1.12 eV at most, and only a higher one for 25. It found one for 1 of the 2 that had none.", "In 14 random cases with no spin in the narrower cells, VASP's r²SCAN+rVV10 gave the saddles' heights over their two ends within 0.008 eV of this program's on average (1.0% of their mean size), and 0.04 eV at worst."], "search": "The learned potential PET-MAD relaxed 56 starts, and then 32 changes to the lowest. Some were set aside, as it broke up (10 starts); it bonded to a spectator (2 starts). Another learned potential relaxed the lowest again. DFT relaxed 5 of the proposed structures.", "reaction": "CH4(g) + H2O(g) → HCO* + 2.5 H2(g)", "its_energy_eV": {"covered": {"rev-vdW-DF2": 1.42, "r²SCAN+rVV10": 1.52, "optB88-vdW": 1.39, "RPBE": 2.14, "range": "0.75 eV, 46% of their mean size (0.13 eV without RPBE)", "signs": "agree"}, "clean": {"rev-vdW-DF2": 1.21, "r²SCAN+rVV10": 1.28, "optB88-vdW": 1.18, "RPBE": 1.91}}, "rise_from_the_clean_face_eV": {"rev-vdW-DF2": 0.22, "r²SCAN+rVV10": 0.24, "optB88-vdW": 0.21, "RPBE": 0.23, "range": "0.03 eV, 13% of their mean size (0.03 eV without RPBE)", "signs": "agree"}, "in_rev-vdW-DF2": {"bonded": "C to 3 Rh; O to 1 Rh", "bonded_on_the_clean_face": "C to 2 Rh; O to 1 Rh", "bonds_to_the_slab_Å": {"C1–Rh(s)": [2.11, 2.12, 2.52], "O3–Rh(s)": [2.09]}, "own_bonds_Å": {"C1–H2": 1.11, "C1–O3": 1.28}, "bader_charge_e": -0.29, "bader_charges_e": {"C1": 0.58, "H2": 0.1, "O3": -0.97}, "work_function_eV": {"the_layer_alone": 5.79, "with_it": 5.64}, "wavenumbers_cm-1": "182 205 282 345 520 749 1171 1304 2916", "to_the_nearest_spectators_Å": ["C1–C(l) 3.14", "C1–C(l) 3.14", "O3–C(l) 3.57"], "structure_Å": "C1 0.00 0.00 1.70; H2 0.00 0.70 2.55; O3 0.00 -1.25 1.96; Rh(s) 0.01 -1.83 -0.04; Rh(s) -1.30 0.50 0.10; Rh(s) 1.30 0.50 0.10; C(l) -2.77 1.33 1.04; C(l) 2.77 1.33 1.03; C(l) 2.69 -3.38 0.98"}, "doubts": ["Some of these results are doubtful; see the notes after them."], "notes_on_the_results": {"doubts": ["In rev-vdW-DF2 1 of 3 starts of HCO* on the clean face didn't stay as they were. The lowest of those became CO* + H*, 1.05 eV below the given state, which may be short-lived."]}, "run_times": ["a search for a fragment's layers with the learned potential PET-MAD (78 atoms): 1,250 s on 16 vCPUs (AMD EPYC).", "anneals by molecular dynamics, and relaxations with a learned potential, and not DFT (68 atoms): 136 s on one shared H100.", "relaxations with a learned potential, and not DFT, 2 runs (68 to 71 atoms): 1 s each on one shared H100.", "rev-vdW-DF2 relaxation of a slab in our DFT code, 9 runs (68 to 71 atoms): 26 to 113 s each on 16 vCPUs (AMD EPYC).", "rev-vdW-DF2 single point on a slab in our DFT code, with a search for lower electronic states, 4 runs (68 to 71 atoms): 28 to 434 s each on 16 vCPUs (AMD EPYC).", "a search for a fragment's poses with the learned potential PET-MAD (67 atoms): 134 s on 16 vCPUs (AMD EPYC).", "a search for a fragment's poses among spectators with the learned potential PET-MAD (71 atoms): 238 s on 16 vCPUs (AMD EPYC).", "r²SCAN+rVV10 single point on a slab in our DFT code, with a search for lower electronic states, 2 runs (68 to 71 atoms): 116 to 175 s each on 16 vCPUs (AMD EPYC).", "optB88-vdW single point on a slab in our DFT code, with a search for lower electronic states, 2 runs (68 to 71 atoms): 49 to 69 s each on 16 vCPUs (AMD EPYC).", "RPBE single point on a slab in our DFT code, with a search for lower electronic states, 2 runs (68 to 71 atoms): 29 to 69 s each on 16 vCPUs (AMD EPYC).", "rev-vdW-DF2 force constants of an adsorbate by finite differences in our DFT code (71 atoms): 294 s on 16 vCPUs (AMD EPYC)."]}